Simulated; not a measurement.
{"material": "amorphous Ge₁₃Se₅₆S₃₁", "nominal_atomic_percent": {"Ge": 13.0, "S": 31.0, "Se": 56.0}, "how_its_cells_were_made": "A learned potential (a NEP) cooled 6 melts of about 100 atoms (starting temperature 1200 K) at 0.7 K/ps, under 0.3 GPa, and another, PET-MAD, annealed them. VASP, in r²SCAN+rVV10 without spin, then relaxed each glass's atoms and volume at 0 K. The melts were cooled under a load, which was chosen to bring six trial glasses near their measured densities. So fast a quench leaves more disorder than a real glass has, and the composition may really crystallise or unmix.", "cells": 6, "density": {"method": "The volume that VASP's r²SCAN+rVV10 gave after the learned potential's quench.", "known_error": "It was about 4% under the measured density in 32 chalcogenide glasses and films.", "g_per_cm3": 3.56}, "thermal_conductivity": {"method": "Calculated by the harmonic theory of Allen and Feldman, in r²SCAN+rVV10 without spin, by our plane-wave PAW DFT code. That relaxed each cell's atoms again at its volume, to 0.003 eV/Å, and found its force constants by perturbation theory, at 300 eV and Γ. They were interpolated to 4×4×4 wavevectors, with the long-ranged forces of the Born charges. A mode's diffusivity sums its couplings to the others by the heat flux, and we gave that sum's delta function a Gaussian's standard deviation of 0.44 to 0.45 meV, which is four spacings of the lower half of the modes. The modes have Bose–Einstein statistics, and the structure is frozen at every temperature. Anharmonicity, the long free paths of sound waves, any electrons' heat and a film's interfaces are left out.", "known_error": "It usually reads low, and it failed its check on changes. For about 35 chalcogenide glasses and films at room temperature, it gave a median of about 0.75 of the measured value, and 0.6 to 1.15 for eight in ten. Most bulk selenides read about 0.7, as did Ge₂Sb₂Te₅, the best-measured film, while one laboratory's films and two Te-rich glasses mostly read high. It followed the changes among bulk Ge–Ga–Se glasses, but among like tellurides it did worse than assuming none. Other temperatures are unchecked, and many such glasses soften or crystallise below 600 K.", "numerical_tests": "In tests on about ten chalcogenide cells, another k-point moved the value at 300 K by up to 4%, and the recommended 500 eV by about 1% at most. Leaving out the Born charges' forces lowered it by 2 to 6%. VASP's force constants, with our own sum, gave 7% more in one cell. Twice the atoms moved GeSe₂'s by −1 ± 3%.", "cautions": ["Some of these results are doubtful; see the notes after them."], "at_300_k_w_per_m_k": 0.125, "its_standard_error_over_the_cells": 0.003, "by_cell_at_300_k_w_per_m_k": {"1": 0.141, "2": 0.126, "3": 0.122, "4": 0.119, "5": 0.118, "6": 0.125}, "thermal_diffusivity_at_300_k_mm2_per_s": 0.0972, "by_temperature_w_per_m_k": {"100 K": 0.115, "150 K": 0.121, "200 K": 0.123, "250 K": 0.124, "300 K": 0.125, "400 K": 0.126, "500 K": 0.126, "600 K": 0.126}, "notes_on_the_results": {"cautions": ["In cell 4, some interpolated modes away from Γ are imaginary, and are left out."]}}, "minimum_thermal_conductivity": {"method": "Cahill and Pohl's formula, for comparison, with the speeds of sound from Voigt's averages of VASP's r²SCAN+rVV10 elastic constants. For those a learned potential proposed how the ions follow a strain.", "known_error": "It reads high. For about 35 chalcogenides, the value at 300 K was a median 1.3 times the measured one, and 1.1 to 2.1 for eight in ten. Such cells' Young's moduli average about 14% under the measured ones, so the speeds are probably a little low.", "longitudinal_and_transverse_speeds_km_per_s": [2.04, 1.03], "at_300_k_w_per_m_k": 0.24, "at_high_temperature_w_per_m_k": 0.24}, "thermodynamics": {"method": "Our harmonic sums over the same r²SCAN+rVV10 modes of our DFT code, at constant volume.", "known_error": "They weren't checked against measurements. They leave out anharmonicity, expansion, the glass transition and the configurational entropy.", "heat_capacity_j_per_g_k": {"100 K": 0.247, "150 K": 0.301, "200 K": 0.332, "250 K": 0.351, "300 K": 0.362, "400 K": 0.374, "500 K": 0.38, "600 K": 0.384}, "vibrational_entropy_at_300_k_j_per_k_and_mole_of_atoms": 38.8, "zero_point_energy_mev_per_atom": 32.1}, "vibrations": {"method": "Our sums over the same harmonic r²SCAN+rVV10 modes and Allen–Feldman diffusivities of our DFT code, with the cells pooled. A participation ratio is 1 where all atoms share a mode's energy equally.", "known_error": "They weren't checked against measurements. In four cells of various glasses, VASP's wavenumbers agreed within about 5 cm⁻¹ (root mean square). So small a cell describes the lowest band poorly, and overstates a localised mode's participation ratio.", "columns": ["per cent of the modes", "their mean diffusivity in mm²/s", "per cent of the conductivity at 300 K", "their mean participation ratio at Γ", "per cent of the infrared intensity at Γ, by the Born charges of every cell"], "by_wavenumber_per_cm": {"0 to 50": [17.2, 0.274, 52.5, 0.42, 0.6], "50 to 100": [21.4, 0.138, 32.5, 0.4, 2.6], "100 to 150": [15.1, 0.06, 9.8, 0.28, 4.6], "150 to 200": [8.1, 0.021, 1.8, 0.12, 4.4], "200 to 250": [8.8, 0.01, 0.9, 0.08, 8.2], "250 to 300": [10.5, 0.012, 1.2, 0.08, 22.9], "300 to 350": [6.3, 0.009, 0.5, 0.05, 19.6], "350 to 400": [8.9, 0.011, 0.8, 0.05, 30.7], "400 to 450": [2.4, 0.003, 0.1, 0.03, 5.4], "450 to 500": [1.2, 0.0, 0.0, 0.02, 0.9], "500 to 550": [0.1, 0.0, 0.0, 0.02, 0.1], "550 to 600": [0.1, 0.0, 0.0, 0.02, 0.1]}}, "dielectric_response": {"method": "Perturbation theory in r²SCAN+rVV10 by our DFT code, on one shifted k-point, with the ions' part from the harmonic modes at Γ. One soft mode can dominate that part in a cell, so these are medians over every cell.", "known_error": "These weren't checked against measurements, and defect levels in a quenched cell's gap can inflate them. In 99 chalcogenide cells the electronic constant was a median 6% above that of a method in VASP, and the static one 9%.", "electronic_dielectric_constant": 5.82, "static_dielectric_constant": 7.1, "mean_born_charges_e": {"Ge": 2.43, "S": -0.66, "Se": -0.19}}, "run_times": ["r²SCAN+rVV10 relaxation, perturbation theory with a field and Allen–Feldman sums in our DFT code, 6 runs (100 atoms): 876 to 1,138 s each on 16 vCPUs (AMD EPYC)."]}